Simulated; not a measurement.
{"formula": "LaScAs2", "space_group": "R-3m", "property": "band gap", "method": {"name": "HSE06, without phonons or spin–orbit coupling", "program": "dft", "known_error": "In our tests HSE06 closed several narrow gaps, of up to 0.3 eV, and an optical one of 0.75 eV. A zero can also be false where the real crystal has a lower symmetry."}, "values": {"band_gap_eV": 0.0}, "structure": {"cell": {"a": 4.142, "c": 20.149}, "sites": [["La", "3a", 0, 0, 0], ["Sc", "3b", 0, 0, 0.5], ["As", "6c", 0, 0, 0.2405]], "relaxed_in": "r²SCAN", "starting_structure": "a calculated one from the Alexandria database"}, "ground_state": {"method": "r²SCAN", "program": "dft", "energy_above_hull_meV_per_atom": 56, "band_gap_eV": 0.0, "magnetic_order": "none"}, "notes_on_the_results": {"notes": ["The valence and conduction bands overlap, by at least 0.57 eV."]}, "run_times": {"this_property": ["HSE06 single point with band energies (4 atoms, 196 k-points, bands at 1 k-point): 10 s on 16 vCPUs (AMD EPYC)."]}}